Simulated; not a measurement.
{"formula": "YGe", "space_group": "Cmcm", "property": "surface energy and work function", "of": {"face": "(0 1 0)", "termination": "Y, with Ge at 0.57 Å beneath it as cut"}, "method": {"name": "r²SCAN on a slab", "program": "dft", "known_error": "In our r²SCAN tests, work functions were 0.2 eV too low on average and up to 0.7 (37 faces of 16 crystals), and five elements' mean surface energies within 21% of measurement; compounds' are untested."}, "notes": ["The surface stress is rough: in our test on one face of a metal, it went from 0.8 to 1.9 N/m with the mesh and the thickness.", "The cut breaks 11.8 Y–Ge (2.97 Å) bonds per nm², for the two new faces together.", "The slab is bare and stoichiometric. A learned potential (PET-OMat) chose its cut and starting positions, from which r²SCAN relaxed it. A reconstruction may have been missed, and no other thickness was tried."], "structure": {"cell": {"a": 4.286, "b": 10.728, "c": 3.955}, "sites": [["Y", "4c", 0, 0.1384, 0.25], ["Ge", "4c", 0, 0.4152, 0.25]], "relaxed_in": "r²SCAN", "starting_structure": "a calculated one from the Materials Project", "slab": {"atoms": 12, "thickness_A": 16.1, "surface_cell": {"a": 3.96, "b": 4.29, "gamma": 90.0}}}, "values": {"surface_energy_J_per_m2": 1.02, "work_function_eV": 2.48, "tensile_surface_stress_averaged_over_directions_N_per_m": 1.0, "outer_atoms_move_out_from_slab_middle_A": {"Y": -0.1}}, "ground_state": {"method": "r²SCAN", "program": "dft", "energy_above_hull_meV_per_atom": 0, "magnetic_order": "none"}, "run_times": {"this_property": ["The learned potential PET-OMat, first guess at the structure, which DFT may not use (4 atoms): 8 s on 4 vCPUs (AMD EPYC).", "The learned potential PET-OMat, screening and relaxations of candidate slabs, 3 runs (at most 112 atoms): from 20 s (1 face) to 64 s (13 faces) on 16 vCPUs (Intel Xeon), summing to 1.8 min.", "r²SCAN relaxation in a fixed cell, 3 runs (cell with vacuum): from 49 s (12 atoms, 90 k-points, 4 steps) to 78 s (16 atoms, 70 k-points, 5 steps) on 16 vCPUs, summing to 3.4 min.", "r²SCAN single point, 3 runs (cell with vacuum): from 20 s (12 atoms, 182 k-points) to 44 s (16 atoms, 140 k-points) on 16 vCPUs (AMD EPYC), summing to 1.7 min.", "r²SCAN single point, 3 runs (4 atoms): from 23 s (2,366 k-points) to 39 s (2,380 k-points) on 4 vCPUs (Intel Xeon), summing to 89 s.", "Together these used 2.0 vCPU-hours.", "These runs were for 3 cuts of its faces together."]}}